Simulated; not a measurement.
{"formula": "Mg6CoSn2", "space_group": "P-62m", "property": "electric field gradients and quadrupole couplings", "method": {"name": "r²SCAN", "program": "dft", "known_error": "In our tests on 74 crystals, none a known magnet or with a U, 83 quadrupole couplings lay typically 10% from the measured ones, but small ones can be far off, and in four salts with nearly degenerate d orbitals Fe's Mössbauer splittings were mostly 1.6 to 3 times too large."}, "notes": ["The gradients are for atoms at rest. Vzz is the tensor's principal value of largest size. A coupling is the size of eQVzz/h, for the isotope's tabulated quadrupole moment Q (Stone, IAEA, INDC(NDS)-0833, 2021). A site's number counts its element's sites in the structure's order.", "Spin–orbit coupling is left out, which can move the gradients at and beside Sn. In our tests it moved some heavy elements' by next to nothing, and Bi's in Bi₂Se₃ by over half.", "The gradients are those of the magnetic state, whose order, uneven filling of the orbitals or slight distortion can give a site a gradient or an asymmetry that the structure's symmetry forbids. Where it makes a site's atoms differ, the largest is given. An NQR line leaves out the hyperfine field of that order, which would split it.", "The remaining notes are on the crystal's structure and ground state.", "r²SCAN puts the magnetic metals Cr, Fe and Co too low in energy beside many of their compounds, so one that has been made can seem unstable, most of all where that element is among its competing phases.", "r²SCAN can give a metal moments that are too large, or that the real one lacks, and can choose the wrong order."], "caution": "Some of these results are doubtful; see the notes after them.", "structure": {"cell": {"a": 8.011, "c": 3.375}, "sites": [["Mg", "3f", 0.3557, 0, 0], ["Mg", "3g", 0.7493, 0, 0.5], ["Co", "1a", 0, 0, 0], ["Sn", "2d", "1/3", "2/3", 0.5]], "relaxed_in": "r²SCAN", "starting_structure": "a calculated one from the Alexandria database"}, "values": {"sites": {"Mg1": {"Vzz_1e21_V_per_m2": -0.65, "asymmetry": 0.72, "isotope": "25Mg", "quadrupole_coupling_size_MHz": 3.11, "highest_NQR_line_MHz": 0.863}, "Mg2": {"Vzz_1e21_V_per_m2": 0.55, "asymmetry": 0.55, "isotope": "25Mg", "quadrupole_coupling_size_MHz": 2.63, "highest_NQR_line_MHz": 0.749}, "Co": {"Vzz_1e21_V_per_m2": 6.85, "asymmetry": 0.0, "Vzz_axis": "along c", "isotope": "59Co", "quadrupole_coupling_size_MHz": 69.5, "highest_NQR_line_MHz": 14.9}, "Sn": {"Vzz_1e21_V_per_m2": 21.6, "asymmetry": 0.0}}}, "ground_state": {"method": "r²SCAN", "program": "dft", "energy_above_hull_meV_per_atom": 125, "magnetic_order": "antiferromagnetic"}, "notes_on_the_results": {"notes": ["By Löwdin's projections, Co's d orbitals hold 8.19 electrons, and dxy + dx²−y² − (dxz + dyz)/2 − dz² is +0.30, with z along the axis of Vzz. These counts move charge from anions to cations, so they compare only between sites with like neighbours, and to about 0.03 electron. A positive imbalance makes Vzz more positive, but uneven p orbitals, which aren't counted, often outweigh it.", "At Mg1, Mg2 and Sn, a coarser mesh of k-points may change the gradient by up to a quarter, or by 0.04 × 10²¹ V/m² where it is small."]}, "run_times": {"this_property": ["r²SCAN single point with electric field gradients, 2 runs (18 atoms, spin-polarised): 49 s (288 k-points) and 69 s (640 k-points) on 16 vCPUs (AMD EPYC).", "r²SCAN single point (18 atoms, 392 k-points, spin-polarised): 56 s on 16 vCPUs (AMD EPYC).", "Together these used 46 vCPU-minutes."]}}